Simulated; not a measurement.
{"formula": "BaMoO4", "space_group": "I4_1/a", "property": "an insulator's quasiparticle gap, with spin–orbit coupling", "method": {"name": "G₀W₀ with spin–orbit coupling, starting from the crystal as relaxed in r²SCAN", "program": "dft", "run_in": "G₀W₀ with spin–orbit coupling", "as_run": ["G₀W₀ from r²SCAN, by the DFT code, on the structure that r²SCAN relaxed in the DFT code, with the screening's full dependence on frequency and without phonons. Each band edge is then moved as spin–orbit coupling moves it in r²SCAN."], "by_quantity": ["band gap, least direct gap: G₀W₀ from r²SCAN, plus r²SCAN's shift by spin–orbit coupling"], "in_general": "One step of many-body perturbation theory corrects the band edges, usually r²SCAN's. With elements beyond Ni, each then moves as spin–orbit coupling moves it in r²SCAN. Excitons and phonons are left out. On 23 heavy-atom crystals it missed measured gaps by 0.2 eV on average and 0.9 at worst, mostly too wide. Beyond those, CsF's was 0.8 too narrow. Copper's filled d levels make gaps about 1 eV too narrow, probably partly because our basis is incomplete. The DFT code calculates the quasiparticle levels, and r²SCAN's with and without the coupling. Our own scripts extrapolate the first in plane waves and k-points, interpolate them onto the crystal's denser bands, and add the coupling's effect.", "caveats": ["No parameter was fitted to measurement, but r²SCAN is G₀W₀'s usual start here because it came nearest to measured gaps in tests, which may have included this crystal."]}, "notes": ["G₀W₀ from r²SCAN, by the DFT code, on the structure that r²SCAN relaxed in the DFT code, with the screening's full dependence on frequency and without phonons. Each band edge is then moved as spin–orbit coupling moves it in r²SCAN."], "values": {"band_gap_by_G₀W₀_plus_r²SCAN's_shift_by_spin–orbit_coupling_in_eV": 6.6, "least_direct_gap_by_G₀W₀_plus_r²SCAN's_shift_by_spin–orbit_coupling_in_eV": 6.6, "excess_of_the_least_direct_gap_over_the_band_gap_by_G₀W₀_plus_r²SCAN's_shift_by_spin–orbit_coupling_in_eV": 0}, "structure": {"origin_choice": 2, "cell": {"a": 5.615, "c": 12.761}, "sites": [["Ba", "4a", 0, 0.25, 0.125], ["Mo", "4b", 0, 0.25, 0.625], ["O", "16f", 0.1209, 0.0177, 0.7025]], "relaxed_in": "r²SCAN", "starting_structure": "a measured one from the Crystallography Open Database"}, "notes_on_the_results": {"notes": ["Band gap in G₀W₀, with spin–orbit coupling: 6.60 eV, direct, at Γ. Other k-points, in another valley or along a flat band, lie so near an edge in energy that whether the gap is direct is too close to tell. Taken at face value, the conduction band is 0.02 eV higher at the zone-boundary point k = (0, 0, 1) than at Γ. Here k is in the reciprocal axes of the conventional cell. Without the coupling the band gap is 6.61 eV. The steps and the error that follow are of that gap.", "In r²SCAN, G₀W₀'s two edge states lie 4.51 eV apart. With bare exact exchange in place of r²SCAN's exchange and correlation they would lie 14.8 eV apart, so screening takes back 8.2 eV. The quasiparticles' weights Z are 0.76 at the top and 0.80 at the bottom.", "Convergence: 32 k-points, with the screening and the empty bands cut off at 100 eV, give an unconverged 6.51 eV. Extrapolating the mesh, from 16 and 32 points, changes that by 0.00 eV. Extrapolating the basis, by runs with harder PAW files and cutoffs of up to 260 eV on a coarser mesh, and by a remainder that is fitted to higher cutoffs in small cells, changes it by +0.10 eV. The numerical error is about ±0.06 eV, mostly from the basis."], "on_the_method": {"caveats": ["The numerical error is about ±0.06 eV, mostly from the basis."], "uncertainty_of_the_calculation": {"band gap": "0.06 eV"}}}, "run_times": {"this_calculation": ["G₀W₀@r²SCAN quasiparticle energies with their ground state, 5 runs (12 atoms): from 55 s (4 k-points, 505 bands, 100 eV screening cutoff) to 10 min (32 k-points, 505 bands, 100 eV screening cutoff) on 4 vCPUs (Intel Xeon), summing to 25 min.", "G₀W₀@r²SCAN quasiparticle energies with their ground state (12 atoms, 4 k-points, 1,963 bands, 260 eV screening cutoff): 4.9 min on 16 vCPUs (Intel Xeon).", "r²SCAN+SOC single point with band energies (12 atoms, 4×4×4 k-mesh, with a search for the band edges over many further k-points): 49 s on 16 vCPUs (Intel Xeon).", "Together these used 3.2 vCPU-hours."]}}